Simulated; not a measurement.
{"formula": "Tl3IBrF", "space_group": "P2_1/m", "property": "electric field gradients and quadrupole couplings", "method": {"name": "r²SCAN+rVV10", "program": "dft", "known_error": "In our tests on 74 crystals, 83 quadrupole couplings of various elements lay typically 10% from the measured ones, and within 25% four times in five, though small ones can be far off."}, "notes": ["The gradients are for atoms at rest. Vzz is the tensor's principal value of largest size. A coupling is the size of eQVzz/h, for the isotope's tabulated quadrupole moment Q (Stone, IAEA, INDC(NDS)-0833, 2021). A site's number counts its element's sites in the structure's order.", "Spin–orbit coupling is left out, which can move the gradients at and beside Tl and I. In our tests it moved some heavy elements' by next to nothing, and Bi's in Bi₂Se₃ by over half.", "We haven't compared a gradient at Tl1, Tl2 and Tl3 with measurement, so the known error doesn't cover it.", "The remaining notes are on the crystal's structure and ground state.", "Without spin–orbit coupling, the gap in r²SCAN+rVV10 of a halide of Tl or Pb is typically about 10% too narrow.", "With spin–orbit coupling a gap in r²SCAN+rVV10 is usually too narrow, so it needn't be nearer the real one than the gap without."], "caution": "Some of these results are doubtful; see the notes after them.", "structure": {"cell": {"a": 8.296, "b": 4.797, "c": 9.69, "beta": 105.47}, "sites": [["Tl", "2e", 0.0204, 0.25, 0.367], ["Tl", "2e", 0.4624, 0.25, 0.2682], ["Tl", "2e", 0.8103, 0.25, 0.9447], ["I", "2e", 0.2725, 0.25, 0.8094], ["Br", "2e", 0.702, 0.25, 0.5746], ["F", "2e", 0.0815, 0.25, 0.1305]], "relaxed_in": "r²SCAN+rVV10", "starting_structure": "a calculated one from the Alexandria database"}, "values": {"sites": {"Tl1": {"Vzz_1e21_V_per_m2": -6.62, "asymmetry": 0.24}, "Tl2": {"Vzz_1e21_V_per_m2": -1.8, "asymmetry": 0.51}, "Tl3": {"Vzz_1e21_V_per_m2": -7.95, "asymmetry": 1.0}, "I": {"Vzz_1e21_V_per_m2": -6.59, "asymmetry": 0.72, "isotope": "127I", "quadrupole_coupling_size_MHz": 110, "highest_NQR_line_MHz": 30.4}, "Br": {"Vzz_1e21_V_per_m2": -2.16, "asymmetry": 0.89, "Vzz_axis": "at 88° to its shortest bond (to Tl)", "isotope": "79Br", "quadrupole_coupling_size_MHz": 16.1, "highest_NQR_line_MHz": 9.07}, "F": {"Vzz_1e21_V_per_m2": 1.66, "asymmetry": 0.42}}}, "ground_state": {"method": "r²SCAN+rVV10", "program": "dft", "energy_above_hull_meV_per_atom": 11, "magnetic_order": "none"}, "notes_on_the_results": {"notes": ["By Löwdin's projections, Br's p orbital along the axis of Vzz holds 1.80 electrons, and the two across it 1.77 each on average. These counts move charge from anions to cations, so they compare only between sites with like neighbours, and to about 0.03 electron. In our tests an imbalance of under 0.2 electron followed the gradient poorly.", "Where the asymmetry is near 1, Vzz's sign and axis say little."]}, "run_times": {"this_property": ["r²SCAN+rVV10 single point with electric field gradients (12 atoms, 100 k-points): 14 s on 16 vCPUs (Intel Xeon).", "r²SCAN+rVV10 single point (12 atoms, 100 k-points): 16 s on 16 vCPUs (Intel Xeon).", "Together these used 8.0 vCPU-minutes."]}}